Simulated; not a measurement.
{"formula": "LiTaO2", "space_group": "P6_3/mmc", "property": "point defect", "of": {"defect": "Li vacancy"}, "method": {"name": "r²SCAN supercell at one k-point, searched from several starting structures in PBEsol, corrected for its size, and set against HSE06's band edges", "program": "VASP 6.6.1, with our DFT code for the band edges and the permittivity, and pydefect 0.10.1 for the correction", "known_error": "This sort of defect wasn't checked systematically, but donors' levels deeper than 0.1 eV were 0.4 eV from measured ones on average, and anion vacancies' 0.6 eV; formation energies were 0.5 eV off for Schottky and Frenkel pairs, nearly all in halides, and a like calculation of neutral oxygen vacancies was 0.8 eV off."}, "notes": ["Charges from +3 to −1 were calculated, in a supercell of 96 atoms whose images lie 10.0 Å apart. There, at one mean-value k-point, away from Γ, VASP relaxed eleven defect structures with PBEsol, and then, with r²SCAN, the best at each charge that the defect held. A relaxation stops, often at its first step in the second functional, once it is predicted to gain under 4 meV more in the first or 8 meV in the second, and that gain is counted. One that runs out of steps may have up to 50 meV left. The size correction (after Kumagai and Oba) uses a static permittivity of 8.7 to 16.7 by axis.", "In such a compound of Ta, HSE06's gap may be too wide as well as too narrow, and the levels' depths err with it. The edges' error also passes into the formation energies of charged states, and of those with a shallow or localised carrier.", "The remaining notes are on the crystal's structure and ground state.", "The gap in r²SCAN is typically 20 to 30% too narrow, by our tests.", "With spin–orbit coupling a gap in r²SCAN is usually too narrow, so it needn't be nearer the real one than the gap without."], "values": {"host_band_gap_eV": 2.69, "stable_charges": [0, -1], "transition_levels": [{"charges": "0/-1", "above_valence_band_eV": 0.05, "below_conduction_band_eV": 2.64, "kind": "shallow acceptor"}], "formation_energy_with_fermi_level_at_valence_band_top_eV": {"0": 0.8, "-1": 0.85}, "formation_energy_with_fermi_level_in_mid_gap_eV": -0.5, "growth_for_these_energies": {"favours_the_defect": "most", "chemical_potentials_from_elements_at_0_K_eV": {"Li": -1.5}, "in_equilibrium_with": ["solid LiTa₄O₈ (structure by analogy)"]}, "opposite_growth": {"chemical_potentials_from_elements_at_0_K_eV": {"Li": -0.99}, "in_equilibrium_with": ["elemental Ta", "solid Li₃TaO₄ from the Materials Project"], "adds_to_formation_energy_eV": 0.51}}, "structure": {"cell": {"a": 2.891, "c": 10.48}, "sites": [["Li", "2a", 0, 0, 0], ["Ta", "2c", "1/3", "2/3", 0.25], ["O", "4f", "1/3", "2/3", 0.6227]], "relaxed_in": "r²SCAN", "starting_structure": "a calculated one from the Alexandria database"}, "ground_state": {"method": "r²SCAN", "program": "our DFT code", "energy_above_hull_meV_per_atom": 0, "magnetic_order": "none"}, "notes_on_the_results": {"notes": ["Aligned by the mean electrostatic potential, HSE06's valence-band top lies 0.30 eV below r²SCAN's, and its conduction-band bottom 0.28 eV above r²SCAN's, whose gap is 2.12 eV with the supercell's settings. These values leave out spin–orbit coupling, which narrows the ground state's gap by 0.22 eV. Unless it is said below, a deep level stays put while those edges move, so its depth changes by that edge's shift.", "The level (0/−1) is shallow: no deeper state of its hole was found by a search that began in PBEsol, and a hydrogen-like model with a calculated band mass of 0.68 free-electron masses binds it by roughly 0.051 eV.", "At a charge of −1, its 6 nearest O (at first 2.11 Å away) move about 0.05 Å outwards.", "O₂ is taken as no richer than at 1000 K and 1 bar, and all else is at 0 K. With the Fermi level less than 1.85 eV below the conduction-band bottom its energy is below zero, so it would form until it had pushed the Fermi level back."]}, "run_times": {"this_property": ["Our DFT code, r²SCAN single point (8 atoms, 192 k-points): 3 s on 4 vCPUs (Intel Xeon 6975P-C).", "Our DFT code, HSE06 single point with band energies (8 atoms, 192 k-points, bands at 3 k-points): 24 s on 16 vCPUs (AMD EPYC).", "Our DFT code, r²SCAN single point with band energies (8 atoms, 300 k-points, bands at 4 k-points): 6 s on 4 vCPUs (AMD EPYC).", "Our DFT code, r²SCAN DFPT Γ-point phonons, permittivity and Born charges with their ground state (8 atoms, 243 k-points, further k-points of its own for the field's response): 12 s on 16 vCPUs (AMD EPYC).", "pydefect, finite-size charge corrections, 18 runs: 2 to 3 s each on 4 vCPUs, summing to 40 s.", "Its runs, timed or not, include those on the perfect crystal, and any on an element, but not those behind its hull of competing phases."]}}